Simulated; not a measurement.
{"formula": "(NH4)2C4O4", "space_group": "C2/m", "property": "band gap", "method": {"name": "HSE06, without phonons or spin–orbit coupling, but for the values that name the coupling", "program": "dft", "known_error": "In our tests on crystals of molecules or rare-gas atoms, HSE06's gap was 2 to 4.6 eV narrower than our G₀W₀'s and 3.8 narrower than one measured band gap, though 0.3 above one edge of absorption."}, "notes": ["HSE06's band edges were sought on its k-mesh, at points where the ground state's bands lie at or near their edges, and where its own levels pointed to a narrower gap. So a place that symmetry doesn't fix is usually taken from those bands, and is only rough.", "Coordinates of k are in the reciprocal axes of the conventional cell."], "structure": {"cell": {"a": 8.171, "b": 10.427, "c": 4.051, "beta": 109.95}, "sites": [["C", "4i", 0.0658, 0, 0.4633], ["C", "4i", 0.2229, 0, 0.366], ["H", "8j", 0.0558, 0.3393, 0.8568], ["H", "8j", 0.0974, 0.2266, 0.165], ["O", "8j", 0.218, 0.392, 0.6717], ["N", "4g", 0, 0.2831, 0]], "relaxed_in": "r²SCAN+rVV10", "starting_structure": "a measured one from the Crystallography Open Database"}, "values": {"band_gap_eV": 4.37, "gap_type": "indirect", "valence_top_at": "near k = (0.6, 0, −0.45)", "conduction_bottom_at": "Γ", "least_direct_gap_eV": 4.5, "least_direct_gap_at": "Γ", "band_gap_with_spin_orbit_eV": 4.37}, "ground_state": {"method": "r²SCAN+rVV10", "program": "dft", "energy_above_hull_meV_per_atom": 181, "band_gap_eV": 3.16, "magnetic_order": "none"}, "notes_on_the_results": {"notes": ["Spin–orbit coupling doesn't change the gap in r²SCAN on this structure, and so is taken not to change HSE06's."]}, "run_times": {"this_property": ["HSE06 single point with band energies (18 atoms, 36 k-points, bands at 6 k-points): 10 s on 16 vCPUs (Intel Xeon).", "r²SCAN single point, 2 runs (18 atoms): 6 s (75 k-points) and 9 s (240 k-points) on 4 vCPUs.", "r²SCAN single point with band energies, 2 runs (18 atoms, 75 k-points): 8 s (bands at 24 k-points) and 17 s (bands at 105 k-points) on 4 vCPUs (Intel Xeon 6975P-C).", "r²SCAN+SOC single point with band energies (18 atoms, 75 k-points, with a search for the band edges over many further k-points): 9 s on 16 vCPUs (Intel Xeon).", "Together these used 7.7 vCPU-minutes.", "Of these, the runs added for a study of the band edges with spin–orbit coupling (methods run: r²SCAN, r²SCAN+SOC) used 5.1 vCPU-minutes.", "A calculation may also rest on runs that weren't added for it."]}}